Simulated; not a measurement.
{"formula": "Zn2Si2AsP3", "space_group": "C2", "property": "point defect", "of": {"defect": "P on As's site"}, "method": {"name": "r²SCAN supercell at one k-point, searched from several starting structures in PBEsol, corrected for its size, and set against HSE06's band edges", "program": "VASP 6.6.1, with our DFT code for the band edges and the permittivity, and pydefect 0.10.1 for the correction", "known_error": "This sort of defect wasn't checked systematically, but donors' levels deeper than 0.1 eV were 0.4 eV from measured ones on average, and anion vacancies' 0.6 eV; formation energies were 0.5 eV off for Schottky and Frenkel pairs, nearly all in halides, and a like calculation of neutral oxygen vacancies was 0.8 eV off."}, "notes": ["Charges from +2 to −2 were calculated, in a supercell of 48 atoms whose images lie 10.1 Å apart. There, at one k-point, VASP relaxed 14 defect structures with PBEsol, and then, with r²SCAN, the best at each charge that the defect held. A relaxation stops, often at its first step in the second functional, once it is predicted to gain under 4 meV more in the first or 8 meV in the second, and that gain is counted. One that runs out of steps may have up to 50 meV left. The size correction (after Kumagai and Oba) uses a static permittivity of 11.5 to 11.6 by axis.", "An electron that might trap itself beside it wasn't sought. Only the nearest neighbours are listed, so longer bonds may be left out.", "The remaining notes are on the crystal's structure and ground state.", "The gap in r²SCAN is typically 20 to 30% too narrow, by our tests."], "caution": "Some of these results are doubtful; see the notes after them.", "values": {"host_band_gap_eV": 1.9, "stable_charges": [0], "transition_levels": [], "formation_energy_with_fermi_level_at_valence_band_top_eV": {"0": -0.03}, "formation_energy_with_fermi_level_in_mid_gap_eV": -0.03, "growth_for_these_energies": {"favours_the_defect": "most", "chemical_potentials_from_elements_at_0_K_eV": {"P": -0.25, "As": 0.0}, "in_equilibrium_with": ["solid ZnSiP₂ from the Materials Project"]}}, "structure": {"cell": {"a": 11.867, "b": 5.424, "c": 5.443, "beta": 116.99}, "sites": [["Zn", "4c", 0.1287, 0, 0.8704], ["Si", "4c", 0.1269, 0.5136, 0.3824], ["As", "2a", 0, 0.2698, 0], ["P", "2b", 0, 0.7427, 0.5], ["P", "4c", 0.2499, 0.7595, 0.268]], "relaxed_in": "r²SCAN", "starting_structure": "a calculated one from the Materials Project"}, "ground_state": {"method": "r²SCAN", "program": "our DFT code", "energy_above_hull_meV_per_atom": 4, "magnetic_order": "none"}, "notes_on_the_results": {"notes": ["Aligned by the mean electrostatic potential, HSE06's valence-band top lies 0.30 eV below r²SCAN's, and its conduction-band bottom 0.10 eV above r²SCAN's, whose gap is 1.50 eV with the supercell's settings. Unless it is said below, a deep level stays put while those edges move, so its depth changes by that edge's shift.", "The defect is neutral at every Fermi level, with no level in the gap.", "At a charge of 0, it has 2 Si at 2.26 Å and 2 Zn at 2.38 Å, where As had 2 Si at 2.35 Å and 2 Zn at 2.44 Å.", "These energies put the crystal 4 meV per atom above its competing phases, which is within the functional's error, so the chemical potentials are those at which those phases coexist.", "With the Fermi level at the valence-band top, the formation energy is 1.08 eV at a charge of +2. By these runs that charge is never stable, and in a larger cell the defect may not keep it.", "When neutral it costs about nothing, so it mixes freely with the host."]}, "run_times": {"this_property": ["Our DFT code, r²SCAN single point (8 atoms, 60 k-points): 5 s on 4 vCPUs (Intel Xeon).", "Our DFT code, HSE06 single point with band energies (8 atoms, 5×5×5 k-mesh, bands at 3 k-points): 59 s on 16 vCPUs (Intel Xeon).", "Our DFT code, r²SCAN single point with band energies (8 atoms, 128 k-points, bands at 4 k-points): 8 s on 4 vCPUs (Intel Xeon).", "Our DFT code, r²SCAN DFPT Γ-point phonons, permittivity and Born charges with their ground state (8 atoms, 128 k-points, 320-point k-mesh for the field's response in a reduced basis): 3.0 min on 16 vCPUs (Intel Xeon).", "pydefect, finite-size charge corrections, 14 runs: 2 s each on 4 vCPUs, summing to 28 s.", "Its runs, timed or not, include those on the perfect crystal, and any on an element, but not those behind its hull of competing phases."]}}